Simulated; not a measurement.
{"material": "amorphous SiO₂/largely crystalline HfO₂ with an oxide layer of 75% Lu and 25% Nb", "family": "dipole layers between amorphous silica and largely crystalline hafnia", "design": {"dopant": "Lu", "codopant": "Nb", "share": 25}, "added_cations_1e14_per_cm2": {"Lu": 5.44, "Nb": 1.81}, "method": "Learned potentials made this structure. NEP89 quenched the two films, and PET-MAD relaxed them, and then, with every mass set to 25 u, melted the middle of the stack at 5000 K, held it at 3200 K for 4.5 ps, cooled it to 1400 K in 9 ps and then to 100 K, and relaxed it. r²SCAN at 500 eV (PAW, Γ point, dipole correction) then relaxed it for up to 12 steps, towards 0.12 eV/Å. Atoms tagged 0 stayed where the potentials put them, and those tagged 2 moved as one body. The undoped stacks' and crystalline oxides' values were calculated beforehand in the DFT code, with the same PAW files. A threshold shift is the vacuum step of a blank, which is the same stack with a layer of HfO₂, less this stack's.", "check_against_measurements": "This method missed its check: for six elements, differences between mean shifts were 0.32 V off, where 0.25 was allowed and predicting no change gives 0.44. That supports a large change's direction, and not its size. The other quantities are unchecked. No measured shift was compared for Lu. No measured shift was compared for Nb.", "limits": "There is no silicon channel, gate metal or fixed charge, and the layer was put at the interface by hand. The potentials have no explicit long-range electrostatics. PET-MAD's energies favour large dipoles more than r²SCAN's do, so it probably exaggerates differences between layers. The slab's free faces can set its gap. The melt's height is fixed by an assumed volume for each oxide, which the added thickness mostly repeats.", "note": "This is one small glass. Its step scatters from glass to glass by 0.6 to 1.2 V, depending on the layer, so only the mean of many is a prediction. A state's shares are as the DFT code divides it among the atoms, and another division would give other shares.", "zero_of_the_shifts": "The blank only adds HfO₂ to HfO₂, which should shift nothing, yet its vacuum step lies 0.26 ± 0.05 V from that of the stack with no layer, for an unknown cause. So the zero of these shifts is unsure by about that much, and those from the blank were mostly more negative than the measured ones. This layer's mean shift is negative from the blank and positive from the stack with no layer, so the calculation doesn't show which way it moves a threshold.", "threshold_shift_of_all_cells_V": {"mean": -0.088, "standard_error": 0.078, "cells": 126, "mean_from_the_stack_with_no_layer": 0.186}, "r2SCAN": {"vacuum_step_hafnia_less_silica_eV": -1.202, "slab_gap_eV": 3.34, "highest_filled_state_shares": {"O": 0.91, "Si": 0.0, "Hf": 0.03, "Lu": 0.05, "Nb": 0.0}, "lowest_empty_state_shares": {"O": 0.33, "Si": 0.0, "Hf": 0.03, "Lu": 0.03, "Nb": 0.61}, "threshold_shift_V": -0.181, "largest_force_left_eV_per_angstrom": 0.217, "dopants": {"Lu": {"effective_coordination_number": 5.22, "oxygen_bond_angstrom": 2.217, "share_of_its_oxygens_on_Si": 0.52, "share_of_its_oxygens_on_Hf": 0.48}, "Nb": {"effective_coordination_number": 4.71, "oxygen_bond_angstrom": 1.927, "share_of_its_oxygens_on_Si": 0.3, "share_of_its_oxygens_on_Hf": 0.4}}, "Si_O_Si_bridges": 41, "oxygens_on_one_Si": 14, "O_O_bonds": 0}, "structure_from_the_learned_potentials": {"cell_angstrom": [10.5, 10.5, 29.0], "elements": "O O O O O O O O Si O Si O O O Si O Si O O Si O Si O O Si Si Si O O O Si O O O Si O Si O O O Si O O O O O O O O Si Si Si Si O Si O O O O Si O O Si O Si O Si O O O Si Si Hf O O Hf Hf O O O O Hf O O O O O Hf O Hf O O O O Hf O O Hf O Hf O Hf O O O O O O Hf O O O O Hf Hf Hf O Hf O O Hf O O O Hf O Hf O O O Hf Hf O O Hf O Hf O O O Hf O Hf O O Lu O O Lu Nb Lu Lu O Lu O O O O O Nb O O Lu O O O", "tags": "0010101011011011001010000001111001010101011010001010001011110011101010112121222212122121111211212112121222112222121121221121221221221121111212111111111111111111111111", "positions_angstrom": [[5.346, 7.885, 5.538], [6.791, 5.822, 5.939], [8.754, 9.899, 10.14], [0.037, 2.566, 6.754], [7.261, 6.716, 11.968], [3.437, 4.273, 8.173], [2.657, 8.397, 14.508], [1.665, 0.792, 5.786], [2.061, 1.985, 16.593], [7.32, 1.211, 10.716], [1.586, 2.216, 6.548], [7.396, 4.984, 10.07], [1.564, 7.592, 9.387], [2.336, 8.826, 7.284], [8.347, 0.796, 9.385], [1.604, 3.349, 9.815], [7.77, 0.373, 6.386], [4.191, 5.452, 5.914], [8.552, 4.61, 12.588], [1.474, 7.513, 7.761], [3.417, 1.536, 12.014], [8.383, 5.905, 6.208], [7.542, 0.557, 7.982], [5.347, 9.317, 7.734], [9.937, 8.491, 5.998], [5.214, 8.133, 8.849], [2.143, 9.734, 5.923], [1.206, 5.801, 14.985], [1.659, 3.529, 16.1], [5.896, 4.271, 12.032], [0.123, 2.834, 10.177], [5.153, 6.782, 7.933], [8.458, 3.424, 8.073], [0.659, 1.877, 11.529], [2.932, 2.97, 8.988], [2.055, 10.24, 10.418], [5.375, 6.476, 6.336], [6.899, 9.385, 12.081], [8.534, 5.994, 7.833], [3.902, 8.44, 9.771], [9.028, 3.075, 6.575], [4.947, 7.823, 12.459], [9.806, 4.257, 9.947], [8.937, 9.77, 6.087], [1.04, 0.987, 15.834], [9.098, 7.178, 5.461], [3.725, 9.862, 5.482], [1.899, 6.135, 6.981], [9.712, 1.693, 9.417], [8.52, 4.809, 8.943], [6.278, 7.948, 11.607], [2.922, 4.879, 6.742], [5.168, 9.394, 6.106], [10.449, 7.977, 7.452], [8.058, 10.345, 11.563], [0.84, 8.941, 5.219], [6.349, 8.019, 9.963], [0.355, 3.656, 13.804], [9.004, 0.187, 12.759], [1.638, 4.321, 14.637], [6.382, 10.398, 5.673], [2.355, 1.893, 7.934], [2.405, 8.617, 10.356], [4.248, 2.508, 9.744], [9.184, 4.021, 13.961], [8.192, 1.866, 5.878], [2.042, 0.855, 11.634], [2.261, 3.598, 5.95], [2.093, 8.159, 11.896], [8.988, 4.465, 5.723], [1.635, 8.858, 13.293], [7.244, 5.126, 11.717], [3.739, 2.403, 23.356], [9.149, 4.108, 19.598], [2.45, 4.156, 23.726], [5.167, 7.559, 18.377], [1.073, 4.155, 22.256], [10.451, 9.406, 21.96], [7.731, 5.899, 21.766], [7.725, 9.4, 21.765], [6.086, 0.58, 16.264], [3.735, 9.403, 23.357], [4.106, 5.606, 18.56], [5.204, 5.904, 21.958], [4.889, 7.654, 23.777], [6.603, 4.162, 20.098], [2.477, 9.404, 21.774], [5.493, 4.168, 18.379], [1.38, 6.136, 17.868], [9.329, 8.833, 15.257], [3.102, 4.018, 13.991], [7.695, 7.652, 23.718], [6.606, 0.755, 20.111], [4.253, 2.798, 19.06], [1.072, 7.656, 22.258], [6.655, 5.908, 18.186], [2.444, 0.654, 23.728], [2.394, 9.391, 19.625], [1.136, 7.597, 20.053], [3.741, 5.903, 23.354], [9.161, 2.412, 17.453], [6.324, 4.155, 22.251], [3.214, 8.128, 17.386], [10.136, 7.656, 23.781], [4.891, 4.154, 23.779], [2.447, 7.656, 23.729], [3.598, 0.365, 19.171], [1.622, 4.148, 19.95], [8.984, 9.403, 23.349], [2.481, 5.907, 21.773], [10.453, 2.406, 21.96], [5.2, 9.406, 21.961], [1.261, 2.101, 18.064], [8.986, 2.405, 23.35], [5.209, 0.884, 17.968], [10.059, 0.526, 17.516], [4.887, 0.655, 23.781], [2.491, 2.192, 19.715], [7.694, 0.656, 23.714], [10.134, 0.655, 23.778], [10.361, 7.758, 18.313], [5.948, 9.472, 18.444], [7.697, 4.157, 23.727], [6.52, 7.594, 20.086], [6.317, 0.656, 22.249], [7.728, 2.413, 21.766], [7.658, 9.438, 19.561], [10.456, 5.907, 21.965], [10.138, 4.153, 23.78], [1.34, 0.624, 20.273], [1.07, 0.655, 22.256], [8.985, 5.903, 23.352], [9.035, 0.59, 19.345], [0.111, 8.672, 13.746], [6.32, 7.655, 22.248], [3.682, 7.783, 19.873], [2.494, 6.053, 19.635], [0.329, 7.927, 16.267], [0.901, 9.592, 18.265], [2.479, 2.402, 21.774], [8.036, 5.923, 19.659], [5.201, 2.406, 21.96], [8.023, 2.348, 19.588], [6.668, 2.418, 18.058], [8.984, 7.762, 19.816], [7.358, 2.098, 15.843], [5.79, 2.673, 14.084], [9.195, 6.061, 17.853], [10.41, 4.228, 17.814], [4.992, 4.235, 14.521], [10.358, 1.234, 13.9], [4.947, 7.686, 14.553], [9.13, 0.324, 15.624], [5.283, 2.306, 11.462], [5.758, 7.573, 16.496], [8.661, 2.503, 14.13], [6.019, 5.761, 14.299], [1.629, 0.01, 13.011], [8.88, 4.75, 15.356], [2.227, 7.143, 16.107], [3.594, 1.642, 16.718], [3.698, 6.157, 15.515], [7.376, 6.132, 16.09], [8.904, 9.16, 17.599], [5.777, 4.101, 16.3], [7.814, 7.788, 14.89]]}, "structure_after_r2SCAN": {"cell_angstrom": [10.5, 10.5, 29.0], "elements": "O O O O O O O O Si O Si O O O Si O Si O O Si O Si O O Si Si Si O O O Si O O O Si O Si O O O Si O O O O O O O O Si Si Si Si O Si O O O O Si O O Si O Si O Si O O O Si Si Hf O O Hf Hf O O O O Hf O O O O O Hf O Hf O O O O Hf O O Hf O Hf O Hf O O O O O O Hf O O O O Hf Hf Hf O Hf O O Hf O O O Hf O Hf O O O Hf Hf O O Hf O Hf O O O Hf O Hf O O Lu O O Lu Nb Lu Lu O Lu O O O O O Nb O O Lu O O O", "tags": "0010101011011011001010000001111001010101011010001010001011110011101010112121222212122121111211212112121222112222121121221121221221221121111212111111111111111111111111", "positions_angstrom": [[5.346, 7.885, 5.538], [6.791, 5.822, 5.939], [8.743, 9.831, 10.113], [0.037, 2.566, 6.754], [6.948, 6.664, 11.982], [3.437, 4.273, 8.173], [2.188, 8.347, 14.392], [1.665, 0.792, 5.786], [1.559, 2.009, 16.435], [7.378, 1.157, 10.748], [1.586, 2.216, 6.548], [7.337, 5.062, 9.972], [1.561, 7.515, 9.365], [2.336, 8.826, 7.284], [8.359, 0.758, 9.379], [1.573, 3.308, 9.809], [7.77, 0.373, 6.386], [4.191, 5.452, 5.914], [8.215, 4.589, 12.496], [1.474, 7.513, 7.761], [3.206, 1.364, 12.04], [8.383, 5.905, 6.208], [7.542, 0.557, 7.982], [5.347, 9.317, 7.734], [9.937, 8.491, 5.998], [5.214, 8.133, 8.849], [2.143, 9.734, 5.923], [0.552, 5.773, 14.813], [1.134, 3.557, 15.95], [5.654, 4.207, 11.74], [0.084, 2.819, 10.153], [5.153, 6.782, 7.933], [8.458, 3.424, 8.073], [0.508, 1.838, 11.515], [2.932, 2.97, 8.988], [1.898, 10.177, 10.341], [5.375, 6.476, 6.336], [6.746, 9.391, 12.053], [8.534, 5.994, 7.833], [3.873, 8.475, 9.708], [9.028, 3.075, 6.575], [4.703, 7.956, 12.362], [9.757, 4.236, 9.976], [8.937, 9.77, 6.087], [0.641, 0.981, 15.606], [9.098, 7.178, 5.461], [3.725, 9.862, 5.482], [1.899, 6.135, 6.981], [9.707, 1.661, 9.364], [8.52, 4.809, 8.943], [6.087, 7.964, 11.609], [2.922, 4.879, 6.742], [5.168, 9.394, 6.106], [10.449, 7.977, 7.452], [7.99, 10.228, 11.515], [0.84, 8.941, 5.219], [6.317, 8.04, 9.978], [-0.151, 3.57, 13.704], [8.92, -0.19, 12.804], [1.114, 4.329, 14.484], [6.382, 10.398, 5.673], [2.355, 1.893, 7.934], [2.377, 8.589, 10.282], [4.18, 2.445, 9.799], [8.684, 3.872, 13.836], [8.192, 1.866, 5.878], [1.832, 0.735, 11.601], [2.261, 3.598, 5.95], [2.089, 8.071, 11.788], [8.988, 4.465, 5.723], [1.304, 8.676, 13.056], [6.964, 5.107, 11.569], [3.151, 2.374, 23.122], [8.549, 4.108, 19.228], [1.862, 4.127, 23.492], [4.582, 7.511, 18.162], [0.486, 4.126, 22.022], [9.864, 9.376, 21.725], [7.144, 5.869, 21.531], [7.138, 9.371, 21.53], [5.565, 0.526, 16.128], [3.148, 9.374, 23.122], [3.478, 5.56, 18.348], [4.617, 5.875, 21.724], [4.302, 7.624, 23.543], [6.028, 4.154, 19.895], [1.89, 9.374, 21.539], [4.868, 4.126, 18.215], [0.729, 6.137, 17.62], [8.975, 8.794, 14.551], [2.528, 4.003, 13.772], [7.108, 7.623, 23.483], [5.995, 0.756, 19.834], [3.725, 2.746, 19.0], [0.485, 7.627, 22.024], [6.03, 5.864, 17.956], [1.857, 0.624, 23.493], [1.822, 9.355, 19.391], [0.535, 7.579, 19.808], [3.154, 5.874, 23.12], [8.602, 2.312, 17.136], [5.737, 4.126, 22.017], [2.621, 8.1, 17.198], [9.548, 7.627, 23.547], [4.304, 4.125, 23.544], [1.86, 7.627, 23.495], [2.991, 0.332, 18.88], [1.067, 4.123, 19.772], [8.396, 9.374, 23.114], [1.894, 5.878, 21.538], [9.866, 2.377, 21.726], [4.612, 9.377, 21.727], [0.683, 2.074, 17.847], [8.398, 2.376, 23.115], [4.694, 0.86, 17.84], [9.491, 0.44, 17.318], [4.3, 0.626, 23.546], [1.9, 2.17, 19.493], [7.107, 0.627, 23.479], [9.547, 0.625, 23.543], [9.706, 7.774, 18.084], [5.338, 9.41, 18.274], [7.11, 4.128, 23.492], [5.932, 7.541, 19.854], [5.73, 0.626, 22.014], [7.14, 2.383, 21.531], [7.092, 9.407, 19.338], [9.869, 5.877, 21.73], [9.551, 4.124, 23.545], [0.769, 0.588, 20.038], [0.483, 0.626, 22.022], [8.398, 5.873, 23.117], [8.474, 0.633, 19.18], [-0.174, 8.143, 13.231], [5.732, 7.626, 22.013], [3.096, 7.736, 19.651], [1.864, 6.017, 19.407], [-0.252, 8.051, 15.966], [0.329, 9.544, 18.033], [1.892, 2.372, 21.54], [7.422, 5.894, 19.426], [4.614, 2.377, 21.726], [7.453, 2.342, 19.37], [6.128, 2.451, 17.817], [8.41, 7.675, 19.643], [6.888, 1.966, 15.635], [5.284, 2.678, 13.896], [8.534, 6.121, 17.524], [9.662, 4.238, 17.335], [4.39, 4.192, 14.434], [10.089, 1.28, 13.768], [4.302, 7.62, 14.388], [8.732, 0.16, 15.407], [5.136, 2.171, 11.571], [5.231, 7.57, 16.251], [8.182, 2.333, 13.838], [5.409, 5.693, 14.12], [1.232, -0.16, 12.883], [8.298, 4.485, 15.29], [1.594, 7.104, 15.971], [3.111, 1.773, 16.582], [3.047, 6.071, 15.378], [6.858, 6.148, 15.89], [8.265, 9.205, 17.611], [5.055, 4.069, 16.162], [7.499, 7.669, 14.646]]}, "run_times": ["melt and quench of 2 cells with the learned potential PET-MAD, 64 runs (166 atoms): 3,004 to 6,030 s each on 4 vCPUs (AMD EPYC).", "r²SCAN relaxation, 127 runs (166 atoms): 113 to 1,209 s each on 16 vCPUs (AMD EPYC, Intel Xeon).", "HSE06 single point, 4 runs (166 atoms): 428 to 587 s each on 16 vCPUs (AMD EPYC)."]}